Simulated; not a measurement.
{"formula": "Cu2CdGeTe2S2", "space_group": "Fmm2", "property": "Seebeck coefficient against doping and temperature", "of": {"carriers": "electrons"}, "method": {"name": "Boltzmann equation at a constant relaxation time, on r²SCAN's bands with spin–orbit coupling", "program": "The DFT code and BoltzTraP2 26.3.1", "known_error": "In our tests on 18 doped crystals with gaps under 1 eV in r²SCAN, it missed 76 measured coefficients by 24 μV/K in the median, and nine in ten by under 100."}, "notes": ["BoltzTraP2 interpolated the bands from 285 k-points that symmetry leaves distinct, and misses further points near the edges by about 1 meV.", "The undoped values hang on the gap, and the coefficient above all on the assumption that electrons and holes have the same relaxation time.", "Each mass is that of one parabolic band with as many electrons and the same conductivity or Seebeck coefficient. Those are of the electrons alone, and count the undoped crystal's own among them.", "The values without an axis are for grains of all orientations side by side.", "While one sign of carrier conducts, the coefficient depends on how the relaxation time changes with energy, and not on its length. The second set of values has scattering in proportion to the density of states, which in doped crystals missed measurements by more, nearly always falling short, and sometimes had the wrong sign.", "Doping only moves the Fermi level in the static crystal's bands, which is crude at 10²¹ per cm³. Phonon drag and polarons are left out, and whether the crystal can be so doped or so heated isn't calculated.", "The remaining notes are on the crystal's structure and ground state.", "r²SCAN puts Cu's and Ag's filled d levels too high, so such a compound's gap is typically 0.6 to 1.1 eV too narrow, and can close."], "caution": "Some of these results are doubtful; see the notes after them.", "structure": {"cell": {"a": 8.24, "b": 8.286, "c": 11.227}, "sites": [["Cu", "8b", 0.25, 0.25, 0], ["Cd", "4a", 0, 0, 0.2054], ["Ge", "4a", 0, 0, 0.716], ["Te", "8c", 0, 0.2394, 0.8628], ["S", "8d", 0.2224, 0, 0.5915]], "relaxed_in": "r²SCAN", "starting_structure": "a calculated one from the Open Quantum Materials Database"}, "values": {"net_doping_per_cm3": [1e+18, 1e+19, 1e+20, 1e+21], "seebeck_coefficient_microvolt_per_K": {"300 K": [-327, -162, -53, null], "600 K": [-127, -211, -104, null], "900 K": [-74, -117, -144, null]}, "seebeck_coefficient_with_scattering_by_density_of_states_microvolt_per_K": {"300 K": [-242, -99, -18, null], "600 K": [-203, -164, -43, null], "900 K": [-156, -148, -69, null]}, "seebeck_coefficient_by_axis_microvolt_per_K": {"a": {"300 K": [-325, -167, -57, null], "600 K": [6, -181, -112, null], "900 K": [42, -24, -149, null]}, "b": {"300 K": [-337, -162, -50, null], "600 K": [-276, -235, -99, null], "900 K": [-214, -214, -143, null]}, "c": {"300 K": [-320, -157, -52, null], "600 K": [-197, -221, -101, null], "900 K": [-151, -170, -138, null]}}, "conductivity_over_relaxation_time_1e18_per_ohm_m_s": {"300 K": [0.13, 1.2, 8.9, null], "600 K": [0.6, 1.2, 8.3, null], "900 K": [2.2, 2.5, 7.7, null]}, "conductivity_over_relaxation_time_by_axis_1e18_per_ohm_m_s": {"a": {"300 K": [0.14, 1.2, 10, null], "600 K": [0.81, 1.4, 9.5, null], "900 K": [3.2, 3.3, 9.1, null]}, "b": {"300 K": [0.14, 1.3, 9.0, null], "600 K": [0.51, 1.2, 8.4, null], "900 K": [1.7, 2.1, 7.5, null]}, "c": {"300 K": [0.13, 1.1, 7.6, null], "600 K": [0.48, 1.0, 7.1, null], "900 K": [1.6, 1.9, 6.3, null]}}, "undoped_seebeck_coefficient_microvolt_per_K": {"300 K": -174, "600 K": -96, "900 K": -68}, "undoped_seebeck_coefficient_with_scattering_by_density_of_states_microvolt_per_K": {"300 K": -311, "600 K": -203, "900 K": -156}, "undoped_seebeck_coefficient_by_axis_microvolt_per_K": {"a": {"300 K": 28, "600 K": 50, "900 K": 50}, "b": {"300 K": -420, "600 K": -274, "900 K": -214}, "c": {"300 K": -269, "600 K": -178, "900 K": -148}}, "undoped_conductivity_over_relaxation_time_1e18_per_ohm_m_s": {"300 K": 0.024, "600 K": 0.57, "900 K": 2.2}, "undoped_conductivity_over_relaxation_time_by_axis_1e18_per_ohm_m_s": {"a": {"300 K": 0.033, "600 K": 0.8, "900 K": 3.2}, "b": {"300 K": 0.019, "600 K": 0.46, "900 K": 1.7}, "c": {"300 K": 0.02, "600 K": 0.44, "900 K": 1.6}}, "undoped_carriers_of_each_sign_per_cm3": {"300 K": 1.3e+17, "600 K": 3.9e+18, "900 K": 1.8e+19}, "fermi_level_above_the_conduction_band_bottom_eV": {"300 K": [-0.03, 0.05, 0.21, null], "600 K": [-0.05, 0.01, 0.19, null], "900 K": [-0.02, 0.0, 0.16, null]}, "conductivity_mass_in_electron_masses": {"300 K": [0.21, 0.24, 0.32, null], "600 K": [0.27, 0.27, 0.34, null], "900 K": [0.33, 0.33, 0.38, null]}, "seebeck_mass_in_electron_masses": {"300 K": [0.29, 0.32, 0.39, null], "600 K": [0.35, 0.35, 0.41, null], "900 K": [0.4, 0.4, 0.45, null]}, "highest_power_factor_over_relaxation_time_1e10_W_per_m_K2_s": {"300 K": 3.2, "600 K": 9.2, "900 K": 18}, "doping_at_that_power_factor_per_cm3": {"300 K": 2e+19, "600 K": 7e+19, "900 K": 4e+20}, "seebeck_coefficient_at_that_power_factor_microvolt_per_K": {"300 K": -125, "600 K": -123, "900 K": -92}, "with_a_coefficient_of_at_least_100_microvolt_per_K": {"highest_power_factor_over_relaxation_time_1e10_W_per_m_K2_s": {"900 K": 18}, "doping_at_that_power_factor_per_cm3": {"900 K": 3e+20}, "seebeck_coefficient_at_that_power_factor_microvolt_per_K": {"900 K": -100}}, "gap_of_these_bands_eV": 0.2}, "ground_state": {"method": "r²SCAN", "program": "dft", "energy_above_hull_meV_per_atom": 64, "magnetic_order": "none"}, "notes_on_the_results": {"notes": ["The undoped crystal's own electrons and holes change the coefficient by 10 μV/K or more up to 10¹⁹ per cm³ at 600 K and up to 10¹⁹ at 900 K, and the second set's often at heavier doping and lower temperature too. Those values hang on the gap, and on giving electrons and holes the same relaxation time. r²SCAN usually makes a gap too narrow. HSE06 gives these bands a gap of 0.72 eV.", "The bands have a gap of 0.20 eV, against a gap of 0.23 eV without spin–orbit coupling.", "Within 0.3 eV of their bottom, the conduction bands have minima at Γ (one valley) and at the zone-boundary point k = (1, 0, 0) (one valley, 0.02 eV higher). Here k is in the reciprocal axes of the conventional cell. Valleys with a barrier of under 15 meV between them count as one.", "A null Seebeck coefficient at one doping is where the Fermi level would lie over 0.5 eV beyond the gap, which wasn't calculated.", "The highest power factor is sought among the dopings of 10¹⁷ to 10²¹ per cm³ that give the coefficient the carriers' own sign, and leave the Fermi level within 0.5 eV of the gap. At 900 K its coefficient is under 100 μV/K in size, so the carriers' own conduction of heat would leave a poor thermoelectric."]}, "run_times": {"this_property": ["r²SCAN+SOC single point with band energies, 4 runs (8 atoms, 5×5×5 k-mesh): from 20 s (bands at 45 k-points) to 35 s (bands at 114 k-points) on 16 vCPUs (AMD EPYC), summing to 1.8 min.", "BoltzTraP2, band interpolation and Boltzmann transport (8 atoms, 10 bands, 285 irreducible k-points): 14 s on 4 vCPUs (Intel Xeon).", "BoltzTraP2, band interpolation and search for valleys (8 atoms, 10 bands, 285 irreducible k-points): 15 s on 4 vCPUs (Intel Xeon).", "Together these used 31 vCPU-minutes."]}}